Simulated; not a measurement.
{"formula": "HgWO4", "space_group": "C2/c", "property": "effective masses", "method": {"name": "r²SCAN without spin–orbit coupling or phonons, as the bare bands' conductivity masses, averaged over each edge's carriers at 300 K", "program": "The DFT code and BoltzTraP2 26.3.1", "known_error": "In our tests against HSE06 with spin–orbit coupling, r²SCAN's mean masses were 8% off for the electrons of 12 semiconductors and 13% off for the holes of nine, which were mostly too light."}, "notes": ["A carrier's mass is the harmonic mean over directions.", "The distance to the next band is the least at one k-point, among the states within 0.1 eV of the edge.", "Spin–orbit coupling on its heavy atoms can change the masses markedly.", "Coordinates of k are in the reciprocal axes of the conventional cell.", "The remaining notes are on the crystal's structure and ground state.", "The gap in r²SCAN is typically 20 to 30% too narrow, by our tests."], "values": {"electron_mass_mₑ": 0.8, "electron_masses_by_direction_mₑ": {"at 11° from a": 0.38, "along b": 1.4, "at 11° from the normal to the ab plane": 2.5}, "electron_density_of_states_mass_mₑ": 1.7, "effective_density_of_conduction_states_at_300_K_per_cm3": 5.6e+19, "conduction_bottom_at": "near k = (0.22, 0, −0.38)", "distance_to_the_next_conduction_band_eV": 0.1, "hole_mass_mₑ": 1.3, "hole_masses_by_direction_mₑ": {"at 19° from [101]": 0.71, "along b": 2.4, "at 23° from c": 2.4}, "hole_density_of_states_mass_mₑ": 2.5, "effective_density_of_valence_states_at_300_K_per_cm3": 9.7e+19, "valence_top_at": "near k = (1.02, 0, −0.43)", "distance_to_the_next_valence_band_eV": 0.0}, "structure": {"cell": {"a": 11.376, "b": 6.074, "c": 5.146, "beta": 112.59}, "sites": [["Hg", "4c", 0.25, 0.25, 0], ["W", "4e", 0, 0.1879, 0.25], ["O", "8f", 0.0962, 0.0918, 0.0301], ["O", "8f", 0.1152, 0.3649, 0.4734]], "relaxed_in": "r²SCAN", "starting_structure": "a measured one from the Crystallography Open Database"}, "ground_state": {"method": "r²SCAN", "program": "dft", "energy_above_hull_meV_per_atom": 0, "magnetic_order": "none"}, "run_times": {"this_property": ["r²SCAN single point with band energies, 2 runs (12 atoms, 60 k-points): 9 s (bands at 2 k-points) and 15 s (bands at 95 k-points) on 4 vCPUs (AMD EPYC).", "r²SCAN single point with band energies, 4 runs (12 atoms, 60 k-points): from 8 s to 26 s (both of those: bands at 320 k-points) on 16 vCPUs, summing to 55 s.", "BoltzTraP2, band interpolation and Boltzmann transport (12 atoms, 4 bands, 600 irreducible k-points): 7 s on 4 vCPUs (AMD EPYC).", "Together these used 17 vCPU-minutes."]}}